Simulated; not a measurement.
{"formula": "V4ZnSnC2", "space_group": "P-6m2", "property": "Bader charges", "method": {"name": "r²SCAN, with Bader's analysis of the density", "program": "our DFT code", "known_error": "In our tests on over 100 crystals, our DFT code's and VASP's mean charges of an element differed by 0.01 e in the median, and by about 0.3 e at most, in perchlorates, where our DFT code's match a calculation with all the electrons."}, "notes": ["A Bader charge is not an oxidation state: in a salt it's usually smaller, and in an alloy it also counts how the atoms share the space.", "Our own script averages the atoms' charges, and gives any maximum of the density on a bond between two like atoms of a non-metal or metalloid to those atoms.", "Electrons between the atoms, as in an electride, count as an atom's unless the density has a maximum there.", "The values leave out spin–orbit coupling.", "The remaining notes are on the crystal's structure and ground state.", "r²SCAN puts grey tin, the reference for Sn, about 0.1 eV per atom too far below white tin, the metal (against the real difference in Mehl et al., arXiv:2010.07168). So a metal's formation energy can be about 0.1 eV too high for each Sn atom, as our fit to measured intermetallics also finds, with a wide scatter. That changes its energy above the hull only where elemental Sn is a competing phase."], "caution": "The crystal's structure or ground state is in some doubt; see the notes after the results.", "structure": {"cell": {"a": 2.998, "c": 13.032}, "sites": [["V", "2g", 0, 0, 0.3255], ["V", "2h", "1/3", "2/3", 0.1633], ["Zn", "1a", 0, 0, 0], ["Sn", "1d", "1/3", "2/3", 0.5], ["C", "2i", "2/3", "1/3", 0.2425]], "relaxed_in": "r²SCAN", "starting_structure": "a calculated one from the Open Quantum Materials Database"}, "values": {"mean_charges_e": {"V": 1.22, "Zn": -0.57, "Sn": -0.61, "C": -1.84}, "mean_basin_volumes_Å3": {"V": 9.8, "Zn": 18.2, "Sn": 21.8, "C": 11.1}}, "ground_state": {"method": "r²SCAN", "program": "our DFT code", "energy_above_hull_meV_per_atom": 51, "magnetic_order": "antiferromagnetic"}, "notes_on_the_results": {"notes": ["The remaining notes are on the crystal's structure and ground state.", "DFT often gives a metal weak moments that the real one lacks, so this one's may not be real."]}, "run_times": {"this_property": ["Our DFT code, r²SCAN single point with Bader charges (16 atoms, 648 k-points, spin-polarised): 76 s on 16 vCPUs (AMD EPYC)."]}}